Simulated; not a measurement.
{"property": "capture of carriers at a defect's level", "host": "4H-SiC", "formula": "SiC", "space_group": "P6_3mc", "defect": "Os on a site of Si", "symbol": "Os_Si", "level": "(0/-1)", "lies_on": "the hexagonal site of Si", "series": ["Capture at the levels of Os_Si in 4H-SiC", "Capture at the (0/-1) level of Os_Si in 4H-SiC, alone and with a neighbouring defect", "Capture at the (0/-1) level of defects on a site of Si in 4H-SiC", "Capture at the (0/-1) level of Os on a group-IV site, in several hosts"], "method": "Every value is calculated by DFT, and not measured, in our plane-wave PAW DFT code. Each is under its method's name: the screened hybrid HSE06; DD-r²SCAN, which is r²SCAN with a share of 1/ε∞ = 0.151 of unscreened exact exchange; the middle-range hybrid HISS; or plain r²SCAN, whose gap is too narrow. The cell has 160 sites, on r²SCAN's lattice, with a shifted 2×2×2 k-mesh and smooth cutoffs centred on 390 eV (HSE06 and HISS) and 540 eV (DD-r²SCAN and r²SCAN). Each charge's start came from a search of many sites, shapes and spins in r²SCAN and HSE06. HSE06 relaxed those starts. To find two states that a downhill path joins, one charge's structure is then given the other charge and relaxed. Each method relaxed both states at those spins, and followed each along the line through the minima, with closed shells kept unpolarised. Lower electronic states were searched for at both minima's structures, and not at the other points. The points take a looser SCF tolerance than the default, which moved a test's energy by under 0.2 meV. Where the carrier leaves its orbital on the defect, the difference of the two curves is extended as a straight line. Levels have Kumagai and Oba's correction (Phys. Rev. B 89, 195205), and count from that method's own band edges. The ions beyond the cell are added, as a second vibration that a point charge displaces, to the relaxation energies, Huang–Rhys factors, light, barriers and cross-sections. Cross-sections follow Alkauskas, Yan and Van de Walle (Phys. Rev. B 90, 075202), on each method's anharmonic curves. All take HSE06's electron–phonon coupling with the bands within 26 meV of the edge, uncorrected for the cell's charge, and a point charge's Sommerfeld factor at HSE06's harmonic mean mass. That analysis is by our own code. There is no spin–orbit coupling, dispersion term, vibrational entropy or narrowing of the gap by vibrations.", "lab_check": {"result": "This kind missed most of the marks that were set before it was compared with measurements. Only its levels passed. The figures are HSE06's, mostly for Si, Ge and GaN, and no gate oxide or silicon nitride was checked.", "levels": "Passed in HSE06 and DD-r²SCAN, and missed in the other two. 55 of 57 were found, and missed by 0.13 eV on average (10% of the gap), and by up to 0.67. DD-r²SCAN's missed by 0.13, HISS's by 0.18 and r²SCAN's by 0.28. Differences within a host missed by 0.14 eV, which is 90% of their mean size, though those over 0.2 eV had the right sign in 93% of pairs. The only three in oxides (Ga₂O₃ and ZnO) were all about 0.4 eV too shallow (34 to 71% of their depth). HSE06's gaps of GaN and AlN are 8% too narrow, and the other hybrids' 5 to 16% too wide. Oxides' gaps may be further off.", "relaxation_energies": "Missed. 20 were too large by 0.17 eV on average (53% of the measured mean), as an offset and not a factor, and the other hybrids' were larger still. In GaN about 0.07 eV of that comes from how the measured ones are defined. Changes within a host were good to 28%, and those over 0.1 eV had the right sign in 96% of pairs. Ten phonon energies were 37% too low, largely as they leave out the ions beyond the cell.", "light": "Missed. All 16 energies were too low, by 0.45 eV on average (17%; DD-r²SCAN's missed by 12% and HISS's by 11%) and by up to 1.3 in ZnO, though changes over 0.2 eV within a host all had the right sign. Ten widths in GaN were within 11% on average, but their order was unreliable.", "cross_sections": "Missed badly. 30 of 44 got a value. The 16 that release under three times their relaxation energy were off by a median factor of 10, and by up to 10⁵. The other 14 were off by a median factor of about 6,000, and by up to 10¹⁰ or more, nearly all too low, as were all 7 at attractive centres.", "barriers": "Missed. The cross-sections' own had a value for only 11, which missed by 0.02 eV on average, or as much as their size. Of the 16 classical barriers on the curves, 8 were under 0.1 eV, and the rest were 0.12 to 2.3 eV. So a high barrier or a small cross-section here doesn't show that the real capture is slow."}, "known_error": "A random sample, of 69 levels of 25 defects, was repeated in HSE06 in a cell about twice as large, at one k-point. In gaps over 2 eV the levels moved by 0.3% of the gap on average, the relaxation energies by 1.5% of their mean and the barriers by 5% of theirs. In narrower gaps those were 1.3%, 7% and 27%, the last mostly in a few cases. Cross-sections typically moved under twofold, but at worst by over 10⁵ (in Ge). By the later, fuller set of those repeats, about one in nine distances between the minima, and one in seven Huang–Rhys factors, moved by 10% or more. Searching 26 crossings in all coordinates changed their barriers by about 20% of their mean, and lowered 5 by over 0.1 eV. In a small cell, VASP's HSE06 repeated 172 sums of the two relaxation energies to 0.3% of their mean in the wider gaps, and to 0.5% in the narrower. In one more it ended in another electronic state, and was 55% higher. A barrier that rests on an extended curve is rough. Searching 47 defects again, with three times the random moves, found a state that was over 0.1 eV lower at 5 of their 154 stable charges (3%), all in oxides.", "definitions": "Q is the mass-weighted distance along the straight line from the higher charge's minimum (x = 0) to the lower's (x = 1). A charge's relaxation energy is its energy at the other's structure above its own minimum. Its phonon energy is from the cell's curvature along Q about that minimum, and its Huang–Rhys factor counts the phonons in its relaxation. A barrier on the curves is the least classical energy at which the two states meet, with the carrier at its band's edge. Tunnelling or a crossing off the line can make a real activation energy far lower, and a repulsive centre's field adds to it. Marcus's is (released − λ)²/4λ, for the mean relaxation energy λ, where the two are within twofold. A capture is inverted if it releases more than the final charge's relaxation energy. Light's energies are vertical ones, between the level and that band's edge. They're given where they lie in the gap and both charges keep the carrier on the defect, and don't show that it glows. A width is at half height, for a Gaussian. It takes one vibration along the line for all those in the cell, and so is narrower than they would give wherever soft and stiff ones both take part. A cross-section is for direct capture by many phonons alone, into one final structure, and is the coefficient over √(3kT/m), with the density-of-states mass. It leaves out capture through excited or hydrogen-like states, other vibrations, Auger capture and light, so a real one can be far larger. The carrier is taken to be in its band, though many oxides trap holes by themselves. A host's atom between the sites, with an empty site beside it, has sometimes just swung aside by about 1 Å, with its bonds whole. A small v is a vacancy.", "band_gap_eV": {"HSE06": 3.14, "DD-r²SCAN": 3.5, "HISS": 3.68, "r²SCAN": 2.61}, "level_above_valence_band_eV": {"HSE06": 2.81, "DD-r²SCAN": 2.97, "HISS": 3.15, "r²SCAN": 2.43}, "distance_between_the_minima_u½Å": {"HSE06": 0.5, "DD-r²SCAN": 0.55, "HISS": 0.56, "r²SCAN": 0.49}, "longest_move_of_an_atom_Å": {"HSE06": 0.05, "DD-r²SCAN": 0.05, "HISS": 0.06, "r²SCAN": 0.05}, "part_of_each_relaxation_energy_from_ions_beyond_the_cell_eV": 0.09, "states": [{"charge": 0, "net_spin_μB": 0, "structure_in_HSE06": "One Os lies on a 4-fold site of Si, with 4 C at 1.98 to 2.01 Å.", "relaxation_energy_eV": {"HSE06": 0.27, "DD-r²SCAN": 0.28, "HISS": 0.31, "r²SCAN": 0.25}, "phonon_energy_meV": {"HSE06": 77, "DD-r²SCAN": 73, "HISS": 77, "r²SCAN": 74}, "Huang_Rhys_factor": {"HSE06": 3.0, "DD-r²SCAN": 3.4, "HISS": 3.6, "r²SCAN": 2.8}}, {"charge": -1, "net_spin_μB": 1, "structure_in_HSE06": "One Os lies on a 4-fold site of Si, with 4 C at 2.00 to 2.07 Å.", "relaxation_energy_eV": {"HSE06": 0.25, "DD-r²SCAN": 0.27, "HISS": 0.29, "r²SCAN": 0.23}, "phonon_energy_meV": {"HSE06": 75, "DD-r²SCAN": 70, "HISS": 75, "r²SCAN": 71}, "Huang_Rhys_factor": {"HSE06": 2.9, "DD-r²SCAN": 3.3, "HISS": 3.5, "r²SCAN": 2.7}}], "electron_capture": {"reaction": "Os_Si(0) + e⁻ → Os_Si(-1)", "centre": "neutral", "energy_released_eV": {"HSE06": 0.34, "DD-r²SCAN": 0.54, "HISS": 0.53, "r²SCAN": 0.18}, "barrier_on_the_curves_eV": {"HSE06": 0.01, "DD-r²SCAN": 0.07, "HISS": 0.05, "r²SCAN": 0.0}, "Marcus's_barrier_eV": {"HSE06": 0.01, "DD-r²SCAN": 0.06, "HISS": 0.05, "r²SCAN": 0.0}, "emitted_light_eV": {"HSE06": 0.08, "DD-r²SCAN": 0.27, "HISS": 0.24}, "absorbed_light_that_frees_the_carrier_eV": {"HSE06": 0.6, "DD-r²SCAN": 0.82, "HISS": 0.84, "r²SCAN": 0.42}, "direct_multiphonon_cross_section_at_300_K_cm²": {"HSE06": 7.5e-15, "DD-r²SCAN": 4e-15, "HISS": 4.9e-15, "r²SCAN": 6.7e-15}, "its_range_among_the_hybrids_in_decades": 0.3, "in_HSE06": {"coupling_eV_per_u½Å": 0.12, "coupling_taken_at": "Os_Si(-1)", "Sommerfeld_factor_at_300_K": 1.0, "coefficient_at_300_K_cm³_per_s": 1.5e-07, "cross_section_cm²": {"150 K": 1.1e-14, "450 K": 6.2e-15}, "its_activation_energy_near_300_K_eV": -0.01}}, "hole_capture": {"reaction": "Os_Si(-1) + h⁺ → Os_Si(0)", "centre": "attractive", "energy_released_eV": {"HSE06": 2.81, "DD-r²SCAN": 2.97, "HISS": 3.15, "r²SCAN": 2.43}, "barrier_on_the_curves_eV": {"HSE06": "over 2.5", "DD-r²SCAN": "over 2.5", "HISS": "over 2.5", "r²SCAN": "over 2.5"}, "Marcus's_barrier_eV": {"HSE06": "over 2.5", "DD-r²SCAN": "over 2.5", "HISS": "over 2.5", "r²SCAN": "over 2.5"}, "emitted_light_eV": {"HSE06": 2.54, "DD-r²SCAN": 2.68, "HISS": 2.84, "r²SCAN": 2.18}, "its_width_at_0_K_eV": {"HSE06": 0.37, "DD-r²SCAN": 0.38, "HISS": 0.39, "r²SCAN": 0.36}, "absorbed_light_that_frees_the_carrier_eV": {"HSE06": 3.06, "DD-r²SCAN": 3.24, "HISS": 3.44}, "doubts_on_the_cross_section": "In HSE06 the capture releases over three times its relaxation energy, where one vibration gives far too little, and other routes usually take over. An attractive centre often captures much faster through its hydrogen-like states.", "direct_multiphonon_cross_section_at_300_K_cm²": {"HSE06": "under 1e-24", "DD-r²SCAN": "under 1e-24", "HISS": "under 1e-24", "r²SCAN": "under 1e-24"}, "in_HSE06": {"coupling_eV_per_u½Å": 0.0059, "coupling_taken_at": "Os_Si(0)", "Sommerfeld_factor_at_300_K": 13.0}}, "agreement_between_methods": {"the_level_lies": {"in the gap's upper half": "HSE06, DD-r²SCAN, HISS and r²SCAN"}, "the_lower_barrier_on_the_curves_is": {"the electron's": "HSE06, DD-r²SCAN, HISS and r²SCAN"}, "the_electron's_capture_is": {"inverted": "HSE06, DD-r²SCAN and HISS", "not inverted": "r²SCAN"}, "the_hole's_capture_is": {"inverted": "HSE06, DD-r²SCAN, HISS and r²SCAN"}, "range_of_λ_among_the_hybrids_as_percent_of_its_mean": 15}, "atoms_in_HSE06": {"orbital_that_takes_the_carrier": "By Löwdin's projections at x = 0.5 and one k-point, which can make like atoms differ, it has 34% on Os1 (mostly d) and 14% on C4 (mostly p), and 6% on the half of the atoms that is furthest from the defect.", "bonds_and_near_distances_that_change_most_Å_from_0_to_-1": ["C4–Os1 2.012 → 2.069", "Si5–C2 1.886 → 1.851", "C1–Si4 1.886 → 1.851", "Si3–C3 1.886 → 1.851", "C4–Si1 1.865 → 1.834", "Si2–C4 1.864 → 1.834"], "columns": "atom | place at x = 0, in Å from the defect's middle | move to x = 1, in Å | moments at x = 0 and 1, in μB | Bader charges likewise", "nearest_atoms": ["Os1 | 0.00 0.00 0.00 | 0.00 0.00 -0.01 | 0.00 0.38 | 0.85 0.70", "C1 | 0.00 -1.87 -0.67 | 0.00 -0.02 -0.01 | 0.00 0.03 | -2.33 -2.41", "C2 | -1.62 0.93 -0.67 | -0.01 0.01 -0.02 | 0.00 0.03 | -2.33 -2.41", "C3 | 1.62 0.93 -0.67 | 0.01 0.01 -0.01 | 0.00 0.03 | -2.33 -2.41", "C4 | 0.00 0.00 2.01 | 0.00 0.00 0.05 | 0.00 0.04 | -2.39 -2.56", "Si1 | 1.55 0.89 2.54 | -0.01 -0.01 0.00 | 0.00 0.01 | 2.86 2.87", "Si2 | 0.00 -1.79 2.54 | 0.00 0.02 0.00 | 0.00 0.01 | 2.86 2.87", "Si3 | 1.55 0.90 -2.55 | -0.02 -0.01 0.02 | 0.00 0.05 | 2.85 2.85", "Si4 | 0.00 -1.79 -2.55 | 0.00 0.02 0.02 | 0.00 0.05 | 2.85 2.85", "Si5 | -1.55 0.89 -2.55 | 0.02 -0.01 0.02 | 0.00 0.05 | 2.85 2.85"]}, "curves_in_HSE06": {"columns": "x | Q in u½Å | the cell's energy in eV above its own minimum, of Os_Si(0) | of Os_Si(-1). Brackets mark a point that the curve leaves out, as one charge's electrons are changing their state there or before it, and a dash one that wasn't obtained.", "points": ["-3.79 | -1.90 | 2.604 | –", "-2.79 | -1.40 | 1.403 | –", "-1.83 | -0.92 | 0.602 | (1.192)", "-0.89 | -0.44 | 0.141 | 0.575", "0.00 | 0.00 | 0.000 | 0.164", "0.25 | 0.13 | 0.011 | 0.093", "0.50 | 0.25 | 0.044 | 0.041", "0.75 | 0.38 | 0.099 | 0.010", "1.00 | 0.50 | 0.177 | 0.000", "1.92 | 0.96 | 0.648 | 0.142", "2.89 | 1.45 | 1.461 | 0.602", "3.88 | 1.94 | 2.614 | 1.401", "4.91 | 2.46 | 4.170 | 2.599"]}, "host_crystal": {"primitive_cell_Å": ["3.0779 0.0000 0.0000", "-1.5390 2.6655 0.0000", "0.0000 0.0000 10.0772"], "supercell_matrix": [[0, 4, 0], [2, -1, -1], [-5, -2, 0]], "nearest_image_Å": 12.3, "means_over_directions_in_r²SCAN": {"optical_permittivity": 6.64, "static_permittivity": 10.0, "mean_longitudinal_optical_phonon_meV": 121}, "masses_of_one_band_and_valley_in_HSE06": {"electron": {"density_of_states": 0.35, "harmonic_mean": 0.34}, "hole": {"density_of_states": 1.6, "harmonic_mean": 0.68}}}, "run_times": ["HSE06 relaxation and search for lower electronic states in our DFT code, 3 runs (160 atoms): 22 to 31 s each on one H100.", "HSE06 in our DFT code: both charges' relaxations, the points of both curves, and the searches for lower electronic states (160 atoms): 211 s on one H100.", "HSE06 relaxation of the perfect supercell, and band edges in the primitive cell, in our DFT code (160 atoms): 12 s on one H200.", "HSE06 electron–phonon couplings with the band edges in our DFT code (160 atoms): 121 s on one H100.", "DD-r²SCAN in our DFT code: both charges' relaxations, the points of both curves, and the searches for lower electronic states (160 atoms): 365 s on one H100.", "DD-r²SCAN relaxation of the perfect supercell, and band edges in the primitive cell, in our DFT code (160 atoms): 22 s on one H200.", "HISS in our DFT code: both charges' relaxations, the points of both curves, and the searches for lower electronic states (160 atoms): 271 s on one H100.", "HISS relaxation of the perfect supercell, and band edges in the primitive cell, in our DFT code (160 atoms): 33 s on one H200.", "r²SCAN in our DFT code: both charges' relaxations, the points of both curves, and the searches for lower electronic states (160 atoms): 1,747 s on 32 vCPUs (Intel Xeon).", "r²SCAN relaxation of the perfect supercell, and band edges in the primitive cell, in our DFT code (160 atoms): 27 s on 32 vCPUs (AMD EPYC)."]}